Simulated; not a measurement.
{"formula": "HgZnO2", "space_group": "R-3m", "property": "band gap under pressure", "method": {"name": "r²SCAN, from cells of slightly less and more volume with the shape and atoms relaxed, at 0 K", "program": "dft", "known_error": "In our tests of r²SCAN on nine mostly stiff crystals without moments, the gap's dE/d ln V was on average 1.0 eV from the measured one and its dE/dP 7 meV per GPa, though a soft crystal's error per GPa can be many times that."}, "notes": ["The slopes leave out spin–orbit coupling, which can change them.", "The remaining notes are on the crystal's structure and ground state.", "The gap of an oxide of Zn, Cd, In or tetravalent Sn in r²SCAN is often half the real one."], "caution": "Some of these results are doubtful; see the notes after them.", "values": {"gap_slope_with_pressure_meV_per_GPa": 7.1, "gap_slope_with_log_volume_eV": -0.76, "least_direct_gap_slope_with_log_volume_eV": -0.02, "hydrostatic_bulk_modulus_GPa": 107}, "structure": {"cell": {"a": 3.207, "c": 18.123}, "sites": [["Hg", "3a", 0, 0, 0], ["Zn", "3b", 0, 0, 0.5], ["O", "6c", 0, 0, 0.1095]], "relaxed_in": "r²SCAN", "starting_structure": "a calculated one from the Alexandria database"}, "ground_state": {"method": "r²SCAN", "program": "dft", "energy_above_hull_meV_per_atom": 58, "band_gap_eV": 1.06, "band_gap_with_spin_orbit_eV": 1.12, "magnetic_order": "none"}, "notes_on_the_results": {"notes": ["With 2% less and more volume (steps of 0.02 in ln V), and the shape and atoms relaxed, the pressure changes by +2.23 and −2.03 GPa, which is a bulk modulus of 107 GPa. Each 1% of volume changes a by 0.46% and c by 0.07%.", "The r²SCAN gap changes by +15 meV when squeezed and by −15 meV when stretched, so dE/d ln V is −0.76 eV and dE/dP is 7.1 meV per GPa.", "The least direct gap changes by 0 meV when squeezed and by −1 meV when stretched, so its dE/d ln V is −0.02 eV and its dE/dP is 0.2 meV per GPa.", "Its elastic constants didn't settle whether the structure is mechanically stable, and these results are for it with its symmetry kept.", "A slope of under 1 eV in the volume is within the method's error, so even its sign is unsure."]}, "run_times": {"this_property": ["r²SCAN relaxation in a fixed cell, 5 runs (4 atoms, 722 k-points): from 5 s (1 step) to 8 s (3 steps) on 4 vCPUs (AMD EPYC), summing to 33 s.", "r²SCAN single point with band energies, 3 runs (4 atoms, 196 k-points, bands at 60 k-points): 6 to 8 s each on 4 vCPUs (AMD EPYC), summing to 21 s.", "Together these used 3.6 vCPU-minutes."]}}